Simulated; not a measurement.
{"formula": "KInO", "space_group": "C2/m", "property": "core-level binding energy in X-ray photoemission", "of": {"line": "O 1s"}, "method": {"name": "HSE06 without the valence electrons' spin–orbit coupling, with a core electron taken out of one atom in a supercell of 36 atoms, and the valence electrons relaxed (ΔSCF)", "program": "dft", "known_error": "In our tests without moments, this calculation in HSE06 missed 25 measured lines of B to Ti by 0.45 eV on average, mostly on the low side."}, "notes": ["The hole leaves the supercell charged. The DFT code adds 0.41 eV for its periodic images, with the electrons' permittivity of 4.7 to 6.4 that it gives in r²SCAN.", "Counted from the valence band's top, an energy tells as much of that top as of the atom's charge, and a spectrum that is counted from the Fermi level would lie higher.", "The energies are the calculation's own, with no measured line to set their scale. In the supercell, the DFT code's search for a lower state of the electrons was off. Satellites, vibrations and surfaces are left out.", "The remaining notes are on the crystal's structure and ground state.", "The gap of an oxide of Zn, Cd, In or tetravalent Sn in r²SCAN+rVV10 is often half the real one."], "structure": {"cell": {"a": 12.972, "b": 3.45, "c": 6.205, "beta": 106.19}, "sites": [["K", "4i", 0.1205, 0, 0.3435], ["In", "4i", 0.3549, 0, 0.149], ["O", "4i", 0.2508, 0, 0.7993]], "relaxed_in": "r²SCAN+rVV10", "starting_structure": "a calculated one, made by putting other elements into a structure from the Materials Project or the Crystallography Open Database and relaxing it with the learned potential PET-OMat"}, "values": {"binding_energy_from_the_valence_band_top_eV": 528.49, "counted_from": "the valence band's top"}, "ground_state": {"method": "r²SCAN+rVV10", "program": "dft", "energy_above_hull_meV_per_atom": 44, "magnetic_order": "none"}, "notes_on_the_results": {"notes": ["The same calculation in plain r²SCAN gives 529.36 eV. Part of that difference is the core's own, and alike in all of the element's crystals."]}, "run_times": {"this_property": ["HSE06 single point (6 atoms, 72 k-points): 12 s on 16 vCPUs (Intel Xeon).", "r²SCAN DFPT permittivity and Born charges with their ground state (6 atoms, 240 k-points, further k-points of its own for the field's response): 23 s on 16 vCPUs (Intel Xeon).", "pydefect, image-charge correction: 1 s on 4 vCPUs (AMD EPYC).", "HSE06 ΔSCF core-level binding energy from a ground state and a spin-polarised core-hole run (36 atoms, 12 k-points): 21 min on 32 vCPUs (Intel Xeon).", "r²SCAN+rVV10 single point (6 atoms, 72 k-points): 6 s on 4 vCPUs (Intel Xeon).", "r²SCAN single point (6 atoms, 72 k-points): 6 s on 4 vCPUs (Intel Xeon).", "r²SCAN ΔSCF core-level binding energy from a ground state and a spin-polarised core-hole run (36 atoms, 12 k-points): 99 s on 16 vCPUs (Intel Xeon).", "Together these used 12 vCPU-hours."]}}